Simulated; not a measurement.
{"material": "amorphous Zn₀.₆La₀.₄O₁.₂ on Si", "family": "amorphous insulators on silicon, germanium and other cubic channels", "design": {"channel": "Si", "host": "Zn", "guest": "La", "share": 0.4, "nitrogen": 0}, "what": "one periodic stack of amorphous Zn₀.₆La₀.₄O₁.₂ and Si(001), with two interfaces", "formula": "La22Zn33O82Si88", "method": "A stack is periodic, with two abrupt interfaces on Si(001), and has no native oxide, interlayer, hydrogen or fixed charge. The insulator has just enough extra anions to take the electrons of the faces' cut bonds. The insulator was melted and quenched between the faces by the learned potential PET-MAD, with every mass set to 25 u, under restraints that keep the channel whole, its back bonds free of anions, the anions apart and the film unpolarised. Then r²SCAN relaxed it for up to about eight steps at one k-point, with the channel's inner planes held, and lined up the two sides by the potentials at their atoms. The insulator's edges are medians over 6 cells of the glass alone, which PET-MAD quenched and r²SCAN relaxed. They are from PBE0 with 1/ε∞ of exact exchange, in one snapshot of PET-MAD's zero-point and 300 K vibrations. The channel's edges are HSE06's at r²SCAN's lattice, with the valence edge raised as spin–orbit coupling raises r²SCAN's. The code is our DFT code, but for the channel's lattice and spin–orbit shift and the glass's ε∞, which are VASP's.", "check_against_measurements": {"summary": "This method failed its check, against internal photoemission from one group on 12 channels and photoemission from seven groups on silicon. Between channels, a change in the insulator's conduction edge over the channel's valence edge was 0.68 eV off (root mean square), where 0.5 was allowed and predicting no change gives 0.70. A change of insulator was 0.69 eV off for electrons, against 0.64, and 0.87 for holes, against 0.92. Without silica, both were about twice as far off as predicting no change. Against internal photoemission, the conduction edges of insulators other than silica lay 0.5 eV too low on silicon, on average, and 0.5 eV too high on germanium. Barriers for holes were 0.7 eV too high on average, and Al₂O₃'s and HfO₂'s on silicon 0.9 to 2.3 eV too high. Nine of the alloy channels weren't compared, SiGe among them. The channel's gap, which the barrier for electrons subtracts, is unchecked, as are the density, the permittivity and the bonds.", "properties": {}}, "caveats": ["The potential feels no long-range field, and it sets where the ions near the interface end up, and so the interface's dipole. Melting eight pairs again in r²SCAN moved their mean barriers by up to 0.7 eV, and the standard errors leave that out.", "A stack has a gap if r²SCAN gives it over 0.3 eV at its one k-point. The others are averaged in, and the mean is unsound if they are the majority.", "By our own rule, a cell is partly crystallised if its cations' strongest Bragg peak is over half a perfect crystal's. Glassy ones have 0.15 to 0.4 of it, and some lie between.", "The hybrid's gaps of these glasses can miss those of real films by about 2 eV either way. Silica's is 9.9 eV against a measured 8.9 (Afanas'ev and Stesmans, 2000)."], "this_stack": {"electron_barrier_ev": 1.098, "hole_barrier_ev": 2.093, "r2scan_gap_at_one_k_point_ev": 1.081}, "mean_of_all_stacks": {"electron_barrier_ev": 0.856, "hole_barrier_ev": 2.334, "percent_with_a_gap": 70.0}, "partly_crystallised": false, "strongest_bragg_peak_of_the_cations": 0.171, "mean_atom_of_the_channel_faces": {"bonds_to_insulator_anions": 2.0, "bonds_to_insulator_cations": 0.0, "bonds_along_the_face": 0.0, "share_with_under_four_bonds": 0.0}, "largest_force_left_ev_angstrom": 0.341, "quench_ps": 13.8, "structure_from_learned_potential": {"lattice_angstrom": [[10.88, 0.0, 0.0], [0.0, 10.88, 0.0], [0.0, 0.0, 32.864]], "sites_fractional": [["Si", 0.9844, 0.9825, 0.4126], ["Si", 0.2713, 0.2716, 0.4149], ["Si", 0.0244, 0.5234, 0.4186], ["Si", 0.2348, 0.7294, 0.4159], ["Si", 0.5196, 0.0208, 0.4123], ["Si", 0.7277, 0.2339, 0.4123], ["Si", 0.4846, 0.4712, 0.4128], ["Si", 0.775, 0.7763, 0.4163], ["Si", 0.126, 0.3791, 0.3747], ["Si", 0.3741, 0.1268, 0.3725], ["Si", 0.1281, 0.8719, 0.3735], ["Si", 0.3769, 0.6222, 0.3744], ["Si", 0.6233, 0.3711, 0.37], ["Si", 0.8742, 0.1252, 0.3728], ["Si", 0.6283, 0.8745, 0.3737], ["Si", 0.8767, 0.6246, 0.3767], ["Si", 0.001, 0.2527, 0.3325], ["Si", 0.25, 0.9992, 0.3319], ["Si", 0.9993, 0.748, 0.3322], ["Si", 0.2502, 0.501, 0.3316], ["Si", 0.4979, 0.2479, 0.3296], ["Si", 0.7499, 0.0003, 0.3309], ["Si", 0.5002, 0.7499, 0.3325], ["Si", 0.7525, 0.502, 0.3326], ["Si", 0.125, 0.125, 0.2897], ["Si", 0.375, 0.375, 0.2897], ["Si", 0.125, 0.625, 0.2897], ["Si", 0.375, 0.875, 0.2897], ["Si", 0.625, 0.125, 0.2897], ["Si", 0.875, 0.375, 0.2897], ["Si", 0.625, 0.625, 0.2897], ["Si", 0.875, 0.875, 0.2897], ["Si", 0.0, 0.0, 0.2483], ["Si", 0.25, 0.25, 0.2483], ["Si", 0.0, 0.5, 0.2483], ["Si", 0.25, 0.75, 0.2483], ["Si", 0.5, 0.0, 0.2483], ["Si", 0.75, 0.25, 0.2483], ["Si", 0.5, 0.5, 0.2483], ["Si", 0.75, 0.75, 0.2483], ["Si", 0.125, 0.375, 0.2069], ["Si", 0.375, 0.125, 0.2069], ["Si", 0.125, 0.875, 0.2069], ["Si", 0.375, 0.625, 0.2069], ["Si", 0.625, 0.375, 0.2069], ["Si", 0.875, 0.125, 0.2069], ["Si", 0.625, 0.875, 0.2069], ["Si", 0.875, 0.625, 0.2069], ["Si", 0.0, 0.25, 0.1655], ["Si", 0.25, 0.0, 0.1655], ["Si", 0.0, 0.75, 0.1655], ["Si", 0.25, 0.5, 0.1655], ["Si", 0.5, 0.25, 0.1655], ["Si", 0.75, 0.0, 0.1655], ["Si", 0.5, 0.75, 0.1655], ["Si", 0.75, 0.5, 0.1655], ["Si", 0.125, 0.125, 0.1241], ["Si", 0.375, 0.375, 0.1241], ["Si", 0.125, 0.625, 0.1241], ["Si", 0.375, 0.875, 0.1241], ["Si", 0.625, 0.125, 0.1241], ["Si", 0.875, 0.375, 0.1241], ["Si", 0.625, 0.625, 0.1241], ["Si", 0.875, 0.875, 0.1241], ["Si", 0.9961, 0.0056, 0.0818], ["Si", 0.2513, 0.2488, 0.0836], ["Si", 0.0007, 0.4999, 0.0816], ["Si", 0.2493, 0.7525, 0.0819], ["Si", 0.5001, 0.0003, 0.0819], ["Si", 0.7529, 0.2491, 0.0807], ["Si", 0.4999, 0.5018, 0.0832], ["Si", 0.7506, 0.7499, 0.0829], ["Si", 0.1309, 0.3739, 0.0418], ["Si", 0.3733, 0.1256, 0.0411], ["Si", 0.1252, 0.8827, 0.0417], ["Si", 0.3799, 0.6307, 0.0411], ["Si", 0.626, 0.3785, 0.0418], ["Si", 0.8767, 0.1289, 0.0356], ["Si", 0.6295, 0.8781, 0.0412], ["Si", 0.8762, 0.6269, 0.0407], ["Si", 0.0291, 0.2392, 0.9965], ["Si", 0.2298, 0.0232, 0.998], ["Si", 0.9865, 0.7718, 0.0012], ["Si", 0.2787, 0.4798, 0.0025], ["Si", 0.4851, 0.2682, 0.0018], ["Si", 0.7716, 0.9743, 0.9961], ["Si", 0.5216, 0.7403, 0.9989], ["Si", 0.726, 0.5259, 0.0006], ["O", 0.416, 0.6246, 0.5369], ["O", 0.2182, 0.3536, 0.8922], ["La", 0.0717, 0.2716, 0.8182], ["O", 0.384, 0.1685, 0.8945], ["Zn", 0.7306, 0.162, 0.6557], ["La", 0.5279, 0.169, 0.578], ["O", 0.2126, 0.2181, 0.4559], ["O", 0.0259, 0.2808, 0.6173], ["O", 0.5542, 0.5197, 0.4533], ["O", 0.8813, 0.8794, 0.4244], ["La", 0.9413, 0.1007, 0.5871], ["Zn", 0.0585, 0.7534, 0.7217], ["La", 0.7842, 0.9031, 0.6971], ["O", 0.728, 0.4466, 0.7931], ["O", 0.7614, 0.4851, 0.9551], ["Zn", 0.4793, 0.5902, 0.8404], ["O", 0.7197, 0.5143, 0.5276], ["Zn", 0.7061, 0.6151, 0.9146], ["Zn", 0.5128, 0.1462, 0.4848], ["La", 0.2572, 0.7985, 0.8244], ["O", 0.6038, 0.7551, 0.7202], ["Zn", 0.7009, 0.4138, 0.8467], ["O", 0.2859, 0.9607, 0.9581], ["La", 0.6388, 0.6493, 0.5827], ["La", 0.5706, 0.9578, 0.8031], ["La", 0.7059, 0.6575, 0.7757], ["O", 0.5635, 0.1756, 0.7765], ["Zn", 0.5494, 0.929, 0.6371], ["O", 0.6501, 0.0219, 0.8689], ["O", 0.6185, 0.1328, 0.4276], ["O", 0.9092, 0.3492, 0.5385], ["O", 0.1792, 0.1058, 0.6747], ["Zn", 0.2947, 0.1355, 0.6359], ["La", 0.2201, 0.0664, 0.7473], ["O", 0.4682, 0.9824, 0.4574], ["O", 0.7365, 0.187, 0.5953], ["Zn", 0.5258, 0.1557, 0.7158], ["O", 0.0176, 0.9292, 0.7229], ["La", 0.9157, 0.9663, 0.7957], ["O", 0.0629, 0.9216, 0.6117], ["O", 0.3758, 0.923, 0.7662], ["O", 0.3839, 0.3774, 0.9871], ["O", 0.5993, 0.2629, 0.5168], ["Zn", 0.0136, 0.8311, 0.5553], ["O", 0.3787, 0.1209, 0.5231], ["O", 0.7808, 0.2986, 0.4528], ["Zn", 0.0467, 0.9862, 0.6678], ["Zn", 0.7773, 0.914, 0.8974], ["La", 0.3678, 0.4776, 0.5988], ["O", 0.1047, 0.1432, 0.5324], ["Zn", 0.6692, 0.4126, 0.6531], ["O", 0.2759, 0.1932, 0.8068], ["Zn", 0.1076, 0.4473, 0.9261], ["Zn", 0.4262, 0.2798, 0.7915], ["La", 0.5038, 0.0126, 0.9226], ["O", 0.0532, 0.7209, 0.9613], ["Zn", 0.8643, 0.3862, 0.9196], ["O", 0.4284, 0.4073, 0.834], ["Zn", 0.1949, 0.1752, 0.9034], ["O", 0.262, 0.4292, 0.6594], ["O", 0.2298, 0.5342, 0.9596], ["O", 0.8737, 0.1855, 0.8131], ["La", 0.0597, 0.3145, 0.6854], ["O", 0.986, 0.6632, 0.5338], ["O", 0.3436, 0.2535, 0.5976], ["O", 0.807, 0.7468, 0.906], ["O", 0.135, 0.4653, 0.8055], ["O", 0.4724, 0.6493, 0.6324], ["Zn", 0.8782, 0.5538, 0.697], ["O", 0.6227, 0.632, 0.9887], ["O", 0.1907, 0.8412, 0.539], ["O", 0.4959, 0.7103, 0.7999], ["O", 0.1324, 0.9849, 0.8153], ["O", 0.0365, 0.0384, 0.4544], ["O", 0.7505, 0.833, 0.8071], ["O", 0.7629, 0.031, 0.7517], ["O", 0.1766, 0.7243, 0.7657], ["O", 0.2175, 0.7624, 0.6782], ["La", 0.2284, 0.9968, 0.4912], ["O", 0.4001, 0.9298, 0.8595], ["O", 0.3683, 0.2316, 0.7262], ["Zn", 0.257, 0.4765, 0.8457], ["O", 0.7125, 0.9978, 0.9523], ["O", 0.635, 0.281, 0.6875], ["O", 0.3199, 0.6264, 0.8724], ["O", 0.872, 0.7079, 0.7264], ["O", 0.6777, 0.8192, 0.6324], ["O", 0.8827, 0.8748, 0.9898], ["O", 0.9852, 0.4704, 0.4628], ["La", 0.3843, 0.7353, 0.7289], ["Zn", 0.7367, 0.3497, 0.5625], ["Zn", 0.1687, 0.5444, 0.7555], ["O", 0.6206, 0.8042, 0.5351], ["Zn", 0.6125, 0.6806, 0.6687], ["O", 0.7256, 0.7489, 0.4618], ["O", 0.995, 0.3134, 0.9555], ["O", 0.8874, 0.9412, 0.5379], ["Zn", 0.0816, 0.9919, 0.8779], ["O", 0.29, 0.7767, 0.4592], ["O", 0.5977, 0.5272, 0.8811], ["La", 0.4469, 0.3624, 0.9057], ["O", 0.7458, 0.3009, 0.8872], ["O", 0.3801, 0.3708, 0.4278], ["O", 0.974, 0.5164, 0.8978], ["Zn", 0.8912, 0.5295, 0.5144], ["Zn", 0.3495, 0.3923, 0.708], ["Zn", 0.9757, 0.6958, 0.9038], ["O", 0.1131, 0.8081, 0.8839], ["Zn", 0.3105, 0.0744, 0.8463], ["La", 0.2578, 0.7442, 0.9323], ["La", 0.1923, 0.625, 0.5204], ["Zn", 0.2541, 0.2384, 0.5434], ["Zn", 0.181, 0.5926, 0.6597], ["O", 0.1317, 0.626, 0.4311], ["O", 0.5336, 0.2158, 0.9593], ["O", 0.1337, 0.1343, 0.9833], ["Zn", 0.788, 0.1449, 0.8642], ["O", 0.8663, 0.3794, 0.7042], ["O", 0.0616, 0.2202, 0.7514], ["O", 0.472, 0.7912, 0.9561], ["O", 0.2012, 0.6233, 0.5985], ["O", 0.4074, 0.9992, 0.6154], ["La", 0.2592, 0.825, 0.6112], ["O", 0.6039, 0.039, 0.6791], ["O", 0.744, 0.5684, 0.6525], ["Zn", 0.6579, 0.4041, 0.485], ["O", 0.1999, 0.4114, 0.5415], ["O", 0.9069, 0.0054, 0.8719], ["O", 0.5907, 0.4037, 0.5977], ["O", 0.3459, 0.5315, 0.7404], ["La", 0.7679, 0.2604, 0.7549], ["Zn", 0.7755, 0.8454, 0.5109], ["La", 0.9993, 0.2496, 0.4799], ["O", 0.0676, 0.5474, 0.7033], ["Zn", 0.0572, 0.3745, 0.5723], ["La", 0.507, 0.7244, 0.4842], ["O", 0.8836, 0.073, 0.6593]]}, "structure_after_r2scan": {"lattice_angstrom": [[10.88, 0.0, 0.0], [0.0, 10.88, 0.0], [0.0, 0.0, 32.864]], "sites_fractional": [["Si", 0.9823, 0.9826, 0.4123], ["Si", 0.2693, 0.2707, 0.4143], ["Si", 0.0226, 0.5246, 0.4185], ["Si", 0.2347, 0.7284, 0.4163], ["Si", 0.5175, 0.0239, 0.4118], ["Si", 0.7278, 0.2325, 0.4116], ["Si", 0.4832, 0.4693, 0.4118], ["Si", 0.7725, 0.7784, 0.416], ["Si", 0.1243, 0.3796, 0.3747], ["Si", 0.3723, 0.1275, 0.3718], ["Si", 0.1279, 0.8721, 0.3739], ["Si", 0.3759, 0.6225, 0.3743], ["Si", 0.6238, 0.371, 0.3695], ["Si", 0.8742, 0.1249, 0.3721], ["Si", 0.6259, 0.8757, 0.3736], ["Si", 0.875, 0.6261, 0.3768], ["Si", 0.001, 0.2526, 0.3321], ["Si", 0.2493, 0.9984, 0.3316], ["Si", 0.9994, 0.748, 0.3323], ["Si", 0.2496, 0.5006, 0.3315], ["Si", 0.4978, 0.2478, 0.3294], ["Si", 0.7491, 0.9998, 0.3307], ["Si", 0.4999, 0.7496, 0.3323], ["Si", 0.7527, 0.5023, 0.3322], ["Si", 0.125, 0.125, 0.2897], ["Si", 0.375, 0.375, 0.2897], ["Si", 0.125, 0.625, 0.2897], ["Si", 0.375, 0.875, 0.2897], ["Si", 0.625, 0.125, 0.2897], ["Si", 0.875, 0.375, 0.2897], ["Si", 0.625, 0.625, 0.2897], ["Si", 0.875, 0.875, 0.2897], ["Si", 0.0, 0.0, 0.2483], ["Si", 0.25, 0.25, 0.2483], ["Si", 0.0, 0.5, 0.2483], ["Si", 0.25, 0.75, 0.2483], ["Si", 0.5, 0.0, 0.2483], ["Si", 0.75, 0.25, 0.2483], ["Si", 0.5, 0.5, 0.2483], ["Si", 0.75, 0.75, 0.2483], ["Si", 0.125, 0.375, 0.2069], ["Si", 0.375, 0.125, 0.2069], ["Si", 0.125, 0.875, 0.2069], ["Si", 0.375, 0.625, 0.2069], ["Si", 0.625, 0.375, 0.2069], ["Si", 0.875, 0.125, 0.2069], ["Si", 0.625, 0.875, 0.2069], ["Si", 0.875, 0.625, 0.2069], ["Si", 0.0, 0.25, 0.1655], ["Si", 0.25, 0.0, 0.1655], ["Si", 0.0, 0.75, 0.1655], ["Si", 0.25, 0.5, 0.1655], ["Si", 0.5, 0.25, 0.1655], ["Si", 0.75, 0.0, 0.1655], ["Si", 0.5, 0.75, 0.1655], ["Si", 0.75, 0.5, 0.1655], ["Si", 0.125, 0.125, 0.1241], ["Si", 0.375, 0.375, 0.1241], ["Si", 0.125, 0.625, 0.1241], ["Si", 0.375, 0.875, 0.1241], ["Si", 0.625, 0.125, 0.1241], ["Si", 0.875, 0.375, 0.1241], ["Si", 0.625, 0.625, 0.1241], ["Si", 0.875, 0.875, 0.1241], ["Si", 0.9966, 0.0044, 0.0819], ["Si", 0.2508, 0.2473, 0.0835], ["Si", 0.0006, 0.4987, 0.0817], ["Si", 0.2489, 0.7522, 0.0814], ["Si", 0.4995, 0.9996, 0.0823], ["Si", 0.753, 0.2487, 0.0808], ["Si", 0.498, 0.5016, 0.0833], ["Si", 0.7502, 0.7487, 0.0836], ["Si", 0.1284, 0.3701, 0.0414], ["Si", 0.37, 0.1208, 0.0407], ["Si", 0.1215, 0.8803, 0.0407], ["Si", 0.3741, 0.6252, 0.04], ["Si", 0.6212, 0.3754, 0.0423], ["Si", 0.8747, 0.1239, 0.0357], ["Si", 0.6262, 0.8743, 0.0422], ["Si", 0.8729, 0.6238, 0.0411], ["Si", 0.0244, 0.2358, 0.9967], ["Si", 0.227, 0.0194, 0.9965], ["Si", 0.9806, 0.7676, 0.0013], ["Si", 0.2752, 0.4703, 0.0006], ["Si", 0.4821, 0.2628, 0.0025], ["Si", 0.7675, 0.9683, 0.9975], ["Si", 0.517, 0.738, 0.0], ["Si", 0.7193, 0.5242, 0.0022], ["O", 0.4134, 0.6177, 0.5395], ["O", 0.1754, 0.3324, 0.889], ["La", 0.0763, 0.2611, 0.8192], ["O", 0.3664, 0.1669, 0.8977], ["Zn", 0.7313, 0.1538, 0.6552], ["La", 0.5204, 0.1665, 0.5791], ["O", 0.2109, 0.2176, 0.4555], ["O", 0.0039, 0.2794, 0.6187], ["O", 0.552, 0.5157, 0.4529], ["O", 0.8796, 0.8801, 0.4252], ["La", 0.9347, 0.0894, 0.587], ["Zn", 0.0463, 0.7393, 0.7287], ["La", 0.7748, 0.8947, 0.6973], ["O", 0.7313, 0.4538, 0.7952], ["O", 0.7489, 0.478, 0.9566], ["Zn", 0.4758, 0.5902, 0.8444], ["O", 0.713, 0.51, 0.527], ["Zn", 0.7046, 0.6213, 0.9196], ["Zn", 0.504, 0.1412, 0.4863], ["La", 0.2664, 0.7986, 0.826], ["O", 0.6002, 0.748, 0.7222], ["Zn", 0.71, 0.4228, 0.8486], ["O", 0.2756, 0.9582, 0.9549], ["La", 0.6365, 0.6382, 0.584], ["La", 0.5677, 0.9633, 0.8038], ["La", 0.7065, 0.6641, 0.7796], ["O", 0.5525, 0.1854, 0.7731], ["Zn", 0.5458, 0.9189, 0.638], ["O", 0.6465, 0.0244, 0.8704], ["O", 0.6197, 0.1315, 0.4263], ["O", 0.9031, 0.3461, 0.5381], ["O", 0.1643, 0.093, 0.672], ["Zn", 0.3169, 0.1412, 0.6477], ["La", 0.2257, 0.0598, 0.7428], ["O", 0.4607, 0.9884, 0.4565], ["O", 0.7319, 0.1778, 0.5951], ["Zn", 0.5319, 0.1554, 0.7138], ["O", 0.0156, 0.9165, 0.7258], ["La", 0.9166, 0.9852, 0.7901], ["O", 0.0464, 0.9038, 0.6129], ["O", 0.3712, 0.916, 0.7678], ["O", 0.3835, 0.3711, 0.9845], ["O", 0.5969, 0.2556, 0.5162], ["Zn", 0.0042, 0.8212, 0.558], ["O", 0.3703, 0.1164, 0.5253], ["O", 0.781, 0.297, 0.4523], ["Zn", 0.0375, 0.9712, 0.6692], ["Zn", 0.7755, 0.9218, 0.9023], ["La", 0.3604, 0.4732, 0.6007], ["O", 0.0982, 0.1416, 0.534], ["Zn", 0.6649, 0.4053, 0.6498], ["O", 0.285, 0.1919, 0.801], ["Zn", 0.088, 0.4429, 0.9256], ["Zn", 0.4326, 0.2884, 0.7973], ["La", 0.496, 0.0024, 0.9232], ["O", 0.046, 0.7108, 0.9617], ["Zn", 0.8471, 0.3751, 0.922], ["O", 0.4259, 0.4039, 0.8411], ["Zn", 0.2136, 0.1973, 0.9236], ["O", 0.2468, 0.4291, 0.6618], ["O", 0.2208, 0.5192, 0.9574], ["O", 0.8672, 0.1885, 0.8163], ["La", 0.0625, 0.3015, 0.6836], ["O", 0.9798, 0.6552, 0.5368], ["O", 0.3382, 0.2505, 0.6015], ["O", 0.8032, 0.7513, 0.9045], ["O", 0.1381, 0.454, 0.8072], ["O", 0.4819, 0.6176, 0.6365], ["Zn", 0.8796, 0.5474, 0.6987], ["O", 0.6208, 0.6335, 0.9871], ["O", 0.1834, 0.8399, 0.5395], ["O", 0.493, 0.711, 0.8039], ["O", 0.1386, 0.0059, 0.83], ["O", 0.034, 0.0411, 0.4538], ["O", 0.7544, 0.851, 0.8054], ["O", 0.7621, 0.0438, 0.7498], ["O", 0.1805, 0.7159, 0.7689], ["O", 0.2412, 0.7649, 0.6786], ["La", 0.2231, 0.9946, 0.4919], ["O", 0.4035, 0.9364, 0.8591], ["O", 0.363, 0.2071, 0.7036], ["Zn", 0.2513, 0.4659, 0.8511], ["O", 0.7006, 0.9913, 0.9546], ["O", 0.647, 0.279, 0.6882], ["O", 0.3157, 0.6208, 0.8743], ["O", 0.8612, 0.7008, 0.7294], ["O", 0.6723, 0.8065, 0.6351], ["O", 0.879, 0.8707, 0.9878], ["O", 0.9819, 0.4717, 0.4627], ["La", 0.3839, 0.7221, 0.7301], ["Zn", 0.7323, 0.3402, 0.561], ["Zn", 0.1744, 0.5356, 0.7579], ["O", 0.6188, 0.7953, 0.5368], ["Zn", 0.6174, 0.6644, 0.6718], ["O", 0.7202, 0.7493, 0.4612], ["O", 0.9811, 0.3099, 0.9565], ["O", 0.8834, 0.9352, 0.5376], ["Zn", 0.0513, 0.9487, 0.8785], ["O", 0.291, 0.7744, 0.4597], ["O", 0.6019, 0.534, 0.8829], ["La", 0.4877, 0.3527, 0.9072], ["O", 0.7161, 0.3006, 0.8896], ["O", 0.3794, 0.3687, 0.4268], ["O", 0.9495, 0.5079, 0.8981], ["Zn", 0.8848, 0.5255, 0.5145], ["Zn", 0.3507, 0.3814, 0.7065], ["Zn", 0.9658, 0.6841, 0.9049], ["O", 0.1095, 0.7868, 0.8841], ["Zn", 0.3058, 0.0819, 0.8464], ["La", 0.2532, 0.7293, 0.9344], ["La", 0.1867, 0.6227, 0.5235], ["Zn", 0.2466, 0.2325, 0.5488], ["Zn", 0.1797, 0.6, 0.6607], ["O", 0.1305, 0.6261, 0.4311], ["O", 0.5343, 0.205, 0.9608], ["O", 0.1393, 0.1415, 0.9769], ["Zn", 0.7794, 0.1469, 0.8654], ["O", 0.8836, 0.3749, 0.7096], ["O", 0.0554, 0.1866, 0.7535], ["O", 0.4641, 0.789, 0.9572], ["O", 0.2006, 0.6285, 0.6003], ["O", 0.4068, 0.9986, 0.619], ["La", 0.2501, 0.837, 0.6117], ["O", 0.6048, 0.0329, 0.6785], ["O", 0.7508, 0.5559, 0.6543], ["Zn", 0.6539, 0.398, 0.4843], ["O", 0.1916, 0.4084, 0.5445], ["O", 0.9081, 0.0316, 0.8866], ["O", 0.5877, 0.3948, 0.5964], ["O", 0.3518, 0.5075, 0.7437], ["La", 0.7665, 0.2692, 0.7553], ["Zn", 0.7706, 0.8391, 0.5111], ["La", 0.9984, 0.2505, 0.4809], ["O", 0.0686, 0.5646, 0.7062], ["Zn", 0.0466, 0.3714, 0.5741], ["La", 0.5045, 0.7136, 0.4864], ["O", 0.8774, 0.0543, 0.6587]]}, "definitions": "The barrier for holes is the channel's valence edge less the insulator's, and that for electrons is the insulator's conduction edge less the channel's. By our own rule, the glass's valence edge passes over one filled level for every 20 anions, which in oxides usually puts it 0.2 to 0.7 eV under the highest, and with nitrogen can put it further. Its conduction edge passes over up to as many empty levels that are spread over fewer than ten atoms.", "run_times": ["r²SCAN and HSE06 on the channel's crystal in our DFT code (8 atoms): 26 s on 16 vCPUs (Intel Xeon).", "melt, quench and vibrations of the glass with PET-MAD, 6 runs (110 atoms): 970 to 1,112 s each on 4 vCPUs (Intel Xeon).", "r²SCAN relaxation of the glass in our DFT code, 6 runs (110 atoms): 171 to 630 s each on 16 vCPUs (AMD EPYC, Intel Xeon).", "levels of the glass in our DFT code, once with HSE06 and twice with dielectric-dependent PBE0, 6 runs (110 atoms): 381 to 832 s each on 16 vCPUs (AMD EPYC).", "melt and quench of the insulator on the channel with PET-MAD, 10 runs (225 atoms): 616 to 3,151 s each on 16 vCPUs (AMD EPYC, Intel Xeon).", "r²SCAN relaxation of the stack in our DFT code, 10 runs (225 atoms): 190 to 814 s each on 16 vCPUs (AMD EPYC, Intel Xeon)."]}